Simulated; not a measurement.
{"formula": "AgIn2PSe2", "space_group": "I-4m2", "property": "point defect", "of": {"defect": "Cr on In's site"}, "method": {"name": "DD-RSH-CAM supercell at one k-point, with the atoms held where r²SCAN+rVV10 left them after a search in PBEsol, and corrected for its size", "program": "Our DFT code for the hybrid's energies, with VASP 6.6.1 for the search and the defect's orbitals, our DFT code for the band gap and the permittivities, and pydefect 0.10.1 for the correction", "known_error": "Only four levels of V to Ni in semiconductors were checked, which were 0.5 eV from measured ones on average and up to 1.2. Those checks against measurement, and any on this hybrid's levels in the notes, took its energies from VASP, and weren't repeated with our DFT code's, which are used here."}, "notes": ["Those differ slightly, which adds to the error of any difference between the runs, and can by itself fail a check.", "Where Cr has a partly filled d or f shell, its levels are less sure, since its structures and spins come from semilocal functionals, and a hybrid too can misplace such a shell.", "Only the nearest neighbours are listed, so longer bonds may be left out.", "The remaining notes are on the crystal's structure and ground state.", "r²SCAN+rVV10 puts Cu's and Ag's filled d levels too high, so such a compound's gap is typically 0.6 to 1.1 eV too narrow, and can close."], "caution": "Some of these results are doubtful; see the notes after them.", "structure": {"cell": {"a": 4.18, "c": 18.456}, "sites": [["Ag", "2a", 0, 0, 0], ["In", "4e", 0, 0, 0.3289], ["P", "2c", 0, 0.5, 0.25], ["Se", "4f", 0, 0.5, 0.5865]], "relaxed_in": "r²SCAN+rVV10", "starting_structure": "a calculated one, made by putting other elements into a structure from the Materials Project or the Crystallography Open Database and relaxing it with the learned potential PET-OMat"}, "values": {"host_band_gap_eV": 1.11, "stable_charges": [0, -1], "transition_levels": [{"charges": "0/-1", "above_valence_band_eV": 0.57, "below_conduction_band_eV": 0.54}]}, "ground_state": {"method": "r²SCAN+rVV10", "program": "our DFT code", "energy_above_hull_meV_per_atom": 16, "magnetic_order": "none"}, "notes_on_the_results": {"notes": ["Charges from +3 to −3 were calculated, in a supercell of 54 atoms whose images lie 12.5 Å apart. There, at one mean-value k-point, away from Γ, VASP relaxed 39 defect structures with PBEsol, and then, with r²SCAN+rVV10, the best at each charge that the defect held. A relaxation stops, often at its first step in the second functional, once it is predicted to gain under 4 meV more in the first or 8 meV in the second, and that gain is counted. One that runs out of steps may have up to 50 meV left. The size correction (after Kumagai and Oba) uses a static permittivity of 10.1 to 11.3 by axis, from our DFT code's perturbation theory with r²SCAN. That functional gives this crystal a direct gap of only 0.37 eV, so the permittivity is a rough one, from a coarse k-mesh that avoids the points of high symmetry.", "VASP then ran DD-RSH-CAM on four of the defect's structures and on the perfect cell, with the atoms held. Those are the states that were stable in r²SCAN or might become so, with any other spin that lay lowest in PBEsol but that neither of the two could hold, and the hybrid hasn't tested any other charge. The valence-band top is the perfect cell's highest level, moved by r²SCAN's step from its k-point to the true top, and the gap of 1.1 eV is DD-RSH-CAM's by our DFT code. DD-RSH-CAM's share of exact exchange falls from 100% at short range to 11% at long range, which is the inverse of the crystal's electronic permittivity, and is half way between at 0.4 Å. Our DFT code then ran each of VASP's DD-RSH-CAM supercells again, with its own PAW files, starting from VASP's spins, and sought no other spin. The hybrid's energies and forces, the potentials for its size corrections and the perfect cell's levels are all our DFT code's. VASP's runs give only the shapes and heights of the defect's orbitals, which decide whether a state counts, and the atoms' shares of the spin.", "As the Fermi level rises through the gap, the defect's charge goes from 0 to −1. (0/−1) lies 0.57 eV above the valence-band top and 0.54 eV below the conduction-band bottom. No positive state was found to be stable in the gap.", "Counting from the valence-band top, the study from r²SCAN+rVV10's energies, in HSE06's gap of 0.9 eV, has no level in the gap.", "At a charge of 0, with three unpaired electrons and 86% of the atoms' spin on one Cr, it has 2 P at 2.38 Å and 2 Se at 2.43 Å, where In had 2 P at 2.55 Å and 2 Se at 2.61 Å. At a charge of −1, with four unpaired electrons and 94% of the atoms' spin on one Cr, it has 2 P at 2.39 to 2.42 Å and 2 Se at 2.49 Å, where In had 2 P at 2.55 Å and 2 Se at 2.61 Å.", "In DD-RSH-CAM some of the charge is in a band at a charge of +3 and +1, so those are left out.", "At a charge of −1, DD-RSH-CAM leaves a force of 0.7 eV/Å, net of any in the perfect cell, on an atom, so that state might gain up to some tenths of an eV by relaxing."]}, "run_times": {"this_property": ["Our DFT code, r²SCAN DFPT permittivity and Born charges with their ground state (6 atoms, 243 k-points, further k-points of its own for the field's response): 28 s on 16 vCPUs (AMD EPYC).", "Our DFT code, RPA@r²SCAN dielectric matrix at one q-point with its ground state (6 atoms, 9 k-points, 673 empty bands, 150 eV screening cutoff): 22 s on 16 vCPUs (AMD EPYC).", "Our DFT code, DD-RSH-CAM single point (6 atoms, 147 k-points): 56 s on 16 vCPUs (AMD EPYC).", "Our DFT code, r²SCAN single point, 2 runs (6 atoms): 8 s (64 k-points) and 12 s (243 k-points) on 4 vCPUs (AMD EPYC).", "Our DFT code, r²SCAN single point with band energies, 4 runs (6 atoms): from 8 s (147 k-points, bands at 4 k-points) to 20 s (144 k-points, bands at 92 k-points) on 4 vCPUs (AMD EPYC), summing to 49 s.", "Our DFT code, HSE06 single point, 2 runs (6 atoms, 147 k-points): 35 to 42 s each on 16 vCPUs (AMD EPYC).", "Our DFT code, r²SCAN DFPT permittivity and Born charges with their ground state (6 atoms, 64 k-points): 3.1 min on 4 vCPUs (AMD EPYC).", "Our DFT code, r²SCAN DFPT Γ-point phonons with their ground state (6 atoms, 64 k-points): 12 min on 4 vCPUs (AMD EPYC).", "pydefect, finite-size charge corrections, 50 runs: 2 to 4 s each on 4 vCPUs, summing to 1.9 min.", "Our DFT code, DD-RSH-CAM single point of a supercell, 5 runs (54 atoms, 1 k-point): from 8.8 min to 37 min (spin-polarised) on 4 vCPUs (Intel Xeon), summing to 2.3 h.", "Its runs, timed or not, include those on the perfect crystal, and the semilocal search for the defect's structures."]}}